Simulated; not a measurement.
{"title": "HF splitting its H–F bond, from starts over In and As, on bare InAs(110)", "sort": "an etchant's dissociation", "process": "chemical etching, by neutral molecules or atoms in a vacuum, with no ions, light or solvent", "equation": "the surface + HF(g) → F (on 1 In) + H (on 1 As)", "notation": "A star marks an atom that is bound to the rest of the solid, a dot a dangling bond, and (g) one molecule or atom in the gas.", "surface": "bare InAs(110).", "molecules": ["HF, hydrogen fluoride"], "series": [{"series": "A molecule parts over two of the surface's atoms (the proton's relay: none; the surface: bare InAs(110); the atoms to which its halves are drawn: In and As)", "what_changes": "the etchant", "here": "HF"}, {"series": "A molecule parts over two of the surface's atoms (the etchant: HF; the proton's relay: none; the atoms to which its halves are drawn: a cation and As)", "what_changes": "the surface and its site", "here": "bare InAs(110); In and As"}, {"series": "A molecule parts over two of the surface's atoms (the etchant: HF; the proton's relay: none; the surface: bare InAs(110); the atoms to which its halves are drawn: In and As; the earlier steps' gas: HF)", "what_changes": "the number of earlier steps on that atom", "here": "0"}], "method": {"slab": "The slab was cut from the bulk crystal, with 5 atomic layers and a bare, relaxed back. The lowest 2 are held. For this record DFT relaxed all but the 24 held atoms of the slab's 60 (In₃₀As₃₀), in a periodic cell of 12.90 by 12.16 Å at 90° (1.57 nm²) that is 22.5 Å high. The cell's sides and the held atoms' places were set beforehand, with our DFT code, another plane-wave PAW code.", "dft": "Plane-wave PAW DFT in VASP 6.6.1, with a cutoff of 500 eV, a 2×2 mesh of k-points shifted from Γ by 0.5 and 0.5 of a step, Gaussian smearing of 0.01 eV and a dipole correction. Each gas is one molecule in a box, at the same cutoff. The PAW datasets are VASP's As_GW, As_d, F_GW_new, H_GW and In_d, whose projectors are applied in real space on slabs. Of an element's two, the one with the d shell as valence is for its atoms in the bonds that the search named, those that leave, those bound to N, O or F before the step, and a gas's. Structures were converged on r²SCAN+rVV10's own forces, to 0.03 eV/Å unless a doubt says otherwise, by our optimiser, in which a learned potential only chooses the next point. Each energy is then a single point from a fresh start, with its total moment held at a whole number. Where a closed shell on a slab had orbitals that polarise easily, or a narrow gap, a start with opposed moments was tried too, and a triplet if that won, if the gap was narrow or, in r²SCAN+rVV10, if one atom had filled and empty levels close together. A molecule with a small gap was tried at other total moments. Other methods began from r²SCAN+rVV10's moments, and on a slab kept an open shell's total. The lowest state is given, and that search can miss a lower one. The values in HSE06-D3(BJ), rev-vdW-DF2 and RPBE are such single points on r²SCAN+rVV10's structures, and not those methods' own minima or saddles. RPBE has no dispersion term, so can put a state that dispersion binds, as it does a large adsorbed molecule, far too high. The values on a finer k-mesh are single points on the same structures. Short launches in RPBE start each run, seed its spins, and print the charges of r²SCAN+rVV10's orbitals, which they then hold still. Their energies and forces, of which VASP can warn, aren't used. HSE06's exact exchange is on VASP's coarser grid (PRECFOCK = Fast), which by an estimate puts about 1% of such cases off by 0.02 to 0.05 eV, or over 10% of a small value.", "search": "Paths were searched with the potential PET-MAD (PET-MAD-S 1.6, learned from r²SCAN without spin), with D3(BJ) added. From 2 choices of reacting atoms it relaxed 97 poses with the bonds half made, tried to climb from 3 of them to saddles, and drove the bonds from 10 other starts, and found 13 paths, repeats included. 4 of the lowest paths were then tried in DFT. The record gives one that runs downhill from the gas if there is one, and otherwise the lowest, preferring those without side reactions. Each saddle has a negative curvature in DFT, and was followed down on both sides. A lower path, or another reaction altogether, may exist. Any barrier between the gas and the path's start wasn't searched for in DFT. Beside those counts, a second search from 22 new starts, with another learned potential, offered DFT two further paths. The path that is given came from it.", "zero_point_terms": "They are harmonic, from the vibrations of 8 atoms at and around the reacting bonds, with all the others held. DFT's are from central differences of 0.03 Å, which soften the turning of an X–H, so that a free H₂'s or HF's reads up to about 200i cm⁻¹. "}, "known_errors": ["This sort of step hasn't been checked against measurements. Where 17 saddles from the same search were set against experiments, mostly for small molecules on silicon and metals, r²SCAN+rVV10's energy from the gas was off by 0.38 eV on average (70% of their mean size), and too low in 16. These checks, and any counts of repeated searches, are from calculations in our DFT code, another code. The quickest 26 of 28 steps that were searched afresh in both codes had the same sort of outcome, though in one a search found only a part of the path. Their r²SCAN+rVV10 barriers and other energies differed by a mean 0.018 eV (under 2%), and by at most 0.05 eV but for two reaction energies (0.13 and 0.28 eV), whose searches probably found different products. The other 2 weren't compared.", "In a random 44 steps with a whole barrier, a harder search from another seed moved that by a mean 0.04 eV (3%), and lowered no highest saddle by over 0.05 eV, but in two it found only a barrier 0.3 or 0.5 eV (5 or 48%) higher. Of eight with a partial or stray path, it lowered one by 1.05 eV (75% of those barriers' mean). Of 11 with no barrier, it gave a saddle in one. ", "Energies are electronic ones, extrapolated to no smearing, with no zero-point, thermal or entropy terms and no spin–orbit coupling. They hold for this slab and coverage, and the slab's size wasn't varied for this case."], "reacting_bonds": {"mechanism_searched": "The molecule's F is drawn towards In, but may end elsewhere. Its H is drawn towards As, but may end elsewhere.", "site_and_mechanism": "over two bonded atoms", "bonds_to_break": ["F61–H62"], "pairs_that_the_search_drew_together": ["In49–F61", "As55–H62"]}, "outcome": "One saddle was found on the path.", "values": [{"quantity": "barrier", "definition": "The energy of the saddle less that of the path's start.", "eV": {"r²SCAN+rVV10": 0.45, "HSE06-D3(BJ)": 0.56, "rev-vdW-DF2": 0.39, "RPBE": 0.45, "r²SCAN+rVV10 on a finer k-mesh": 0.45}, "agreement": "The slab's 3 methods with dispersion span 0.17 eV, or 38% of r²SCAN+rVV10's value.", "zero_point_term_to_add_eV": {"r²SCAN+rVV10": -0.12}}, {"quantity": "saddle's energy from the gas", "definition": "The energy of the saddle less that of the reactants apart. It's negative where the saddle lies below the gas's level.", "eV": {"r²SCAN+rVV10": -0.13, "HSE06-D3(BJ)": 0.06, "rev-vdW-DF2": -0.09, "RPBE": 0.21, "r²SCAN+rVV10 on a finer k-mesh": -0.13}, "agreement": "The slab's 3 methods with dispersion disagree on the sign, and span 0.19 eV, or 146% of r²SCAN+rVV10's value. RPBE, without dispersion, has the opposite sign to r²SCAN+rVV10.", "zero_point_term_to_add_eV": {"r²SCAN+rVV10": -0.08}}, {"quantity": "reverse barrier", "definition": "The energy of the saddle less that of the path's end.", "eV": {"r²SCAN+rVV10": 0.29, "HSE06-D3(BJ)": 0.35, "rev-vdW-DF2": 0.24, "RPBE": 0.31, "r²SCAN+rVV10 on a finer k-mesh": 0.29}, "agreement": "The slab's 3 methods with dispersion span 0.11 eV, or 38% of r²SCAN+rVV10's value.", "zero_point_term_to_add_eV": {"r²SCAN+rVV10": -0.07}}, {"quantity": "adsorption energy", "definition": "The energy of the path's start less that of the reactants apart. It's negative where the gas binds, before it reacts. Only places near the reacting sites were searched.", "eV": {"r²SCAN+rVV10": -0.58, "HSE06-D3(BJ)": -0.5, "rev-vdW-DF2": -0.48, "RPBE": -0.24, "r²SCAN+rVV10 on a finer k-mesh": -0.58}, "agreement": "The slab's 3 methods with dispersion agree on the sign, and span 0.10 eV, or 17% of r²SCAN+rVV10's value. RPBE, without dispersion, has the same sign as r²SCAN+rVV10.", "zero_point_term_to_add_eV": {"r²SCAN+rVV10": 0.04}}, {"quantity": "reaction energy", "definition": "The energy of the path's end less that of the reactants apart. It's negative where the step releases energy. The product is the minimum in which this path ends, and may not be the lowest.", "eV": {"r²SCAN+rVV10": -0.42, "HSE06-D3(BJ)": -0.29, "rev-vdW-DF2": -0.34, "RPBE": -0.11, "r²SCAN+rVV10 on a finer k-mesh": -0.42}, "agreement": "The slab's 3 methods with dispersion agree on the sign, and span 0.13 eV, or 31% of r²SCAN+rVV10's value. RPBE, without dispersion, has the same sign as r²SCAN+rVV10.", "zero_point_term_to_add_eV": {"r²SCAN+rVV10": -0.01}}, {"quantity": "reaction energy to the lowest product found", "definition": "The energy of the same bond's splitting, to the lowest product of a separate search over sites and conformers, which a learned potential proposed and DFT relaxed. No path to that product was calculated. This case's series take this value. Its route or site: over two bonded atoms. In it In49 is bonded to F61, As59, As43 and As55; As55 is bonded to H62, In51, In40 and In49; F61 is bonded to In49; H62 is bonded to As55.", "eV": {"r²SCAN+rVV10": -0.61, "HSE06-D3(BJ)": -0.51, "rev-vdW-DF2": -0.5, "RPBE": -0.27, "r²SCAN+rVV10 on a finer k-mesh": -0.61}, "agreement": "The slab's 3 methods with dispersion agree on the sign, and span 0.11 eV, or 18% of r²SCAN+rVV10's value. RPBE, without dispersion, has the same sign as r²SCAN+rVV10."}], "rate_constants": {"about": "log₁₀ of rates in s⁻¹ over one saddle at one site, by harmonic transition-state theory. Each takes its method's energies, and r²SCAN+rVV10's quantum vibrations of the atoms that the zero-point terms cover, with those under 50 cm⁻¹ raised to that. The spread is that of the methods with dispersion. It isn't the whole error, since tunnelling, other paths, anharmonic motion and the other atoms' entropy are left out. None is given where a barrier is too low for the theory, or from a molecule that the method binds by under 3kT. They haven't been checked against measurements, and aren't rates of growth or etching.", "tables": [{"of": "From the gas over the saddle. It's for a free site and an ideal gas at 1 Torr, and holds while adsorbed molecules mostly desorb again. None is given where they would mostly fill the site.", "rates": [{"celsius": 25, "log10_per_second": {"r²SCAN+rVV10": null, "HSE06-D3(BJ)": 3.5, "rev-vdW-DF2": null, "RPBE": 1.0}}, {"celsius": 250, "log10_per_second": {"r²SCAN+rVV10": null, "HSE06-D3(BJ)": 3.2, "rev-vdW-DF2": 4.7, "RPBE": 1.8}}, {"celsius": 600, "log10_per_second": {"r²SCAN+rVV10": 4.3, "HSE06-D3(BJ)": 3.2, "rev-vdW-DF2": 4.1, "RPBE": 2.4}, "spread_in_decades": 1.1}]}, {"of": "From the path's start over the saddle. The molecule can desorb instead, so this doesn't rank gases by how readily they react.", "rates": [{"celsius": 25, "log10_per_second": {"r²SCAN+rVV10": 6.9, "HSE06-D3(BJ)": 4.9, "rev-vdW-DF2": 7.9, "RPBE": 6.9}, "spread_in_decades": 3.0}, {"celsius": 250, "log10_per_second": {"r²SCAN+rVV10": 9.3, "HSE06-D3(BJ)": 8.1, "rev-vdW-DF2": 9.8, "RPBE": 9.3}, "spread_in_decades": 1.7}, {"celsius": 600, "log10_per_second": {"r²SCAN+rVV10": 10.6, "HSE06-D3(BJ)": 9.9, "rev-vdW-DF2": 10.9, "RPBE": null}, "spread_in_decades": 1.0}]}, {"of": "Backwards from the path's end over the saddle.", "rates": [{"celsius": 25, "log10_per_second": {"r²SCAN+rVV10": 8.6, "HSE06-D3(BJ)": 7.5, "rev-vdW-DF2": 9.4, "RPBE": 8.1}, "spread_in_decades": 1.9}, {"celsius": 250, "log10_per_second": {"r²SCAN+rVV10": 10.3, "HSE06-D3(BJ)": 9.6, "rev-vdW-DF2": 10.7, "RPBE": 10.0}, "spread_in_decades": 1.1}, {"celsius": 600, "log10_per_second": {"r²SCAN+rVV10": 11.2, "HSE06-D3(BJ)": 10.8, "rev-vdW-DF2": 11.4, "RPBE": 11.0}, "spread_in_decades": 0.6}]}]}, "states": {"about": "All of these are r²SCAN+rVV10's, unless a key names another method. An atom's number is its place in the cell, and a bonded neighbour is any atom within about 1.3 times the sum of the covalent radii, which at a saddle can be a mere contact. Energies count from the surface before the step, with any arriving gas far away. An imaginary wavenumber is from DFT's curvature along a direction that the optimiser's model gave, so its size is roughly a lower limit. Stiff vibrations are the harmonic ones above 1300 cm⁻¹, of the atoms around the reacting bonds alone. A slab's gap and edges are those of the whole thin slab at its k-points, surface states and underside included, so they aren't the material's own. Those points omit Γ, so they can overstate even the slab's gap, and serve only to compare states. Where a molecule has no bound empty level, its LUMO is a state of its box. The dipole is the whole cell's, and is positive where its positive end is on top. Bader's charges are from VASP's smooth valence density, in basins that critic2 found, and in tests lay up to 0.23 e from those of our DFT code (about 6% of Si's, and 10% of H's). ", "in_order": [{"state": "the surface before the step", "is": "a minimum", "bonded_neighbours_Å": {"In49": "As43 2.60, As55 2.61, As59 2.61", "As55": "In49 2.61, In51 2.61, In40 2.66"}, "bader_charges_e": {"In49": 0.71, "As55": -0.66}, "gap_eV": {"r²SCAN+rVV10": 1.68, "HSE06-D3(BJ)": 1.99}, "band_edges_from_the_vacuum_eV": {"r²SCAN+rVV10": {"highest_filled": -5.4, "lowest_empty": -3.72}, "HSE06-D3(BJ)": {"highest_filled": -5.53, "lowest_empty": -3.55}}, "dipole_e_Å": 0.0}, {"state": "the arriving gas", "is": "a molecule of HF", "lengths_Å": {"F61–H62": 0.92}, "stiff_vibrations_per_cm": [4055], "bonded_neighbours_Å": {"F61": "H62 0.92", "H62": "F61 0.92"}, "bader_charges_e": {"F61": -0.77, "H62": 0.77}, "homo_lumo_gap_eV": {"r²SCAN+rVV10": 9.72, "HSE06-D3(BJ)": 10.73}}, {"state": "the path's start", "is": "a minimum", "energy_eV": -0.58, "lengths_Å": {"F61–H62": 0.96, "In49–F61": 4.49, "As55–H62": 2.33}, "stiff_vibrations_per_cm": [3190], "bonded_neighbours_Å": {"In49": "As59 2.60, As43 2.60, As55 2.61", "As55": "In49 2.61, In51 2.63, In40 2.67", "F61": "H62 0.96, In50 2.54", "H62": "F61 0.96"}, "bader_charges_e": {"In49": 0.72, "As55": -0.77, "F61": -0.82, "H62": 0.73, "sum over the atoms from the gas": -0.09}, "gap_eV": {"r²SCAN+rVV10": 1.7, "HSE06-D3(BJ)": 2.01}, "dipole_e_Å": -0.05, "other_bonds_since_the_reactants": "In50–F61 formed"}, {"state": "the saddle", "is": "a saddle", "energy_eV": -0.13, "lengths_Å": {"F61–H62": 1.43, "In49–F61": 4.37, "As55–H62": 1.65}, "imaginary_wavenumber_per_cm": 555, "bonded_neighbours_Å": {"In49": "As59 2.57, As43 2.59, As55 2.62", "As55": "H62 1.65, In49 2.62, In51 2.67, In40 2.67", "F61": "In50 2.17", "H62": "As55 1.65"}, "bader_charges_e": {"In49": 0.74, "As55": -0.62, "F61": -0.75, "H62": 0.23, "sum over the atoms from the gas": -0.52}, "gap_eV": {"r²SCAN+rVV10": 1.65, "HSE06-D3(BJ)": 1.98}, "dipole_e_Å": -0.1, "other_bonds_since_the_reactants": "In50–F61 formed"}, {"state": "the path's end", "is": "a minimum", "energy_eV": -0.42, "lengths_Å": {"F61–H62": 3.05, "In49–F61": 4.75, "As55–H62": 1.51}, "stiff_vibrations_per_cm": [2197], "bonded_neighbours_Å": {"In49": "As59 2.56, As43 2.58, As55 2.65", "As55": "H62 1.51, In49 2.65, In51 2.66, In40 2.69", "F61": "In50 2.01", "H62": "As55 1.51"}, "bader_charges_e": {"In49": 0.75, "As55": -0.36, "F61": -0.77, "H62": -0.16, "sum over the atoms from the gas": -0.92}, "gap_eV": {"r²SCAN+rVV10": 1.65, "HSE06-D3(BJ)": 1.99}, "dipole_e_Å": -0.2, "other_bonds_since_the_reactants": "In50–F61 formed"}]}, "structures": {"about": "Positions in Å of the reacting groups and the atoms that hold them, with the vacuum along +z. The minima and saddles are r²SCAN+rVV10's. The slab is periodic in its plane, so two bonded atoms may be printed a cell apart.", "the path's start": "In40 6.44 3.01 12.72; As43 4.30 -1.56 12.72; In49 4.24 0.43 14.40; In50 4.37 6.36 14.52; In51 8.61 0.47 14.43; As55 6.40 1.74 15.07; As59 2.12 1.74 15.14; F61 4.97 4.50 16.13; H62 5.44 3.71 15.86", "the saddle": "In40 6.41 3.05 12.58; As43 4.30 -1.57 12.74; In49 4.09 0.41 14.39; In50 4.53 6.10 14.70; In51 8.67 0.51 14.45; As55 6.32 1.69 14.88; As59 2.06 1.80 15.14; F61 5.23 4.38 15.82; H62 5.88 3.14 15.55", "the path's end": "In40 6.41 3.13 12.64; As43 4.28 -1.59 12.68; In49 4.03 0.31 14.41; In50 4.34 6.24 14.82; In51 8.84 0.29 14.38; As55 6.44 1.38 14.69; As59 2.10 1.79 15.19; F61 4.50 4.71 16.12; H62 6.41 2.35 15.85"}, "run_times": ["search for the step's paths with the learned potential PET-MAD and D3(BJ) (62 atoms): 466 s on 16 vCPUs (AMD EPYC).", "starts for a second search with the learned potential PET-MAD and D3(BJ) (62 atoms): 117 s on 8 vCPUs (Intel Xeon).", "searches for saddles and their ends with a learned potential, and not DFT (62 atoms): 5 s on one shared H100.", "single points on a second search's paths with the learned potential PET-MAD and D3(BJ) (62 atoms): 24 s on 4 vCPUs (Intel Xeon).", "r²SCAN+rVV10 relaxation in VASP, with the learned potential PET-MAD choosing the steps, 4 runs (60 to 62 atoms): 401 to 977 s each on 32 vCPUs (AMD EPYC).", "r²SCAN+rVV10 single point in VASP, after a rough start in RPBE, 12 runs (60 to 62 atoms): 1,063 to 6,608 s each on 32 vCPUs (AMD EPYC, Intel Xeon).", "r²SCAN+rVV10 relaxation of a molecule in VASP, with the learned potential PET-MAD choosing the steps (2 atoms): 112 s on 8 vCPUs (AMD EPYC).", "r²SCAN+rVV10 single point of a molecule in VASP, after a rough start in RPBE, 2 runs (2 atoms): 38 to 94 s each on 8 vCPUs (AMD EPYC).", "r²SCAN+rVV10 search for saddles and their ends in VASP, with the learned potential PET-MAD choosing the steps (62 atoms): 6,740 s on 32 vCPUs (AMD EPYC).", "search for the lowest product with the learned potential PET-MAD and D3(BJ) (62 atoms): 101 s on 16 vCPUs (Intel Xeon).", "rev-vdW-DF2 single point in VASP, after a rough start in RPBE, 5 runs (60 to 62 atoms): 664 to 1,362 s each on 32 vCPUs (AMD EPYC, Intel Xeon).", "RPBE single point in VASP, after a rough start in RPBE, 5 runs (60 to 62 atoms): 444 to 547 s each on 32 vCPUs (AMD EPYC, Intel Xeon).", "HSE06-D3(BJ) single point in VASP, after a rough start in RPBE, 5 runs (60 to 62 atoms): 7,848 to 11,826 s each on 32 vCPUs (AMD EPYC, Intel Xeon).", "a single point in VASP, with no result as it ran out of memory, 4 runs: 1,027 to 3,708 s each on 32 vCPUs (AMD EPYC, Intel Xeon).", "rev-vdW-DF2 single point of a molecule in VASP, after a rough start in RPBE (2 atoms): 34 s on 8 vCPUs (AMD EPYC).", "RPBE single point of a molecule in VASP, after a rough start in RPBE (2 atoms): 20 s on 8 vCPUs (AMD EPYC).", "HSE06-D3(BJ) single point of a molecule in VASP, after a rough start in RPBE (2 atoms): 30 s on 8 vCPUs (AMD EPYC).", "r²SCAN+rVV10 force constants by finite differences in VASP, 4 runs (60 to 62 atoms): 5,709 to 8,730 s each on 32 vCPUs (AMD EPYC, Intel Xeon).", "r²SCAN+rVV10 force constants by finite differences in VASP (2 atoms): 263 s on 8 vCPUs (AMD EPYC)."]}